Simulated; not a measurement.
{"formula": "Tl3Cd2VF9", "space_group": "P-3m1", "property": "electric field gradients and quadrupole couplings", "method": {"name": "r²SCAN+U (U = 1 eV on V)", "program": "dft", "known_error": "In our tests on 74 crystals, none a known magnet or with a U, 83 quadrupole couplings lay typically 10% from the measured ones, but small ones can be far off, and in four salts with nearly degenerate d orbitals Fe's Mössbauer splittings were mostly 1.6 to 3 times too large."}, "notes": ["The gradients are for atoms at rest. Vzz is the tensor's principal value of largest size. A coupling is the size of eQVzz/h, for the isotope's tabulated quadrupole moment Q (Stone, IAEA, INDC(NDS)-0833, 2021). A site's number counts its element's sites in the structure's order.", "Spin–orbit coupling is left out, which can move the gradients at and beside Tl. In our tests it moved some heavy elements' by next to nothing, and Bi's in Bi₂Se₃ by over half.", "We haven't compared a gradient at Tl1 and Tl2 with measurement, so the known error doesn't cover it.", "The gradients are those of the magnetic state, whose order, uneven filling of the orbitals or slight distortion can give a site a gradient or an asymmetry that the structure's symmetry forbids. Where it makes a site's atoms differ, the largest is given. An NQR line leaves out the hyperfine field of that order, which would split it.", "The remaining notes are on the crystal's structure and ground state.", "The ground state's two gaps alone don't show whether spin–orbit coupling has inverted the bands.", "In our tests on five chlorides and bromides, the gap in r²SCAN with a U was up to 1.5 eV too narrow. We have tested no fluoride, whose gap may be several eV too narrow.", "With spin–orbit coupling a gap in r²SCAN+U is usually too narrow, unless the bands are inverted, so it needn't be nearer the real one than the gap without.", "r²SCAN+U can choose the wrong magnetic order, or give one to a crystal that really has none."], "caution": "The crystal's structure or ground state is in some doubt; see the notes after the results.", "values": {"sites": {"Tl1": {"Vzz_1e21_V_per_m2": -0.109, "asymmetry": 0.0}, "Tl2": {"Vzz_1e21_V_per_m2": -0.03, "asymmetry": 0.0}, "Cd": {"Vzz_1e21_V_per_m2": -0.29, "asymmetry": 0.0}, "V": {"Vzz_1e21_V_per_m2": 0.136, "asymmetry": 0.0, "Vzz_axis": "along c", "isotope": "51V", "quadrupole_coupling_size_MHz": 0.171, "highest_NQR_line_MHz": 0.037}, "F1": {"Vzz_1e21_V_per_m2": 7.34, "asymmetry": 0.02}, "F2": {"Vzz_1e21_V_per_m2": 6.89, "asymmetry": 0.01}}}, "structure": {"cell": {"a": 6.128, "c": 7.504}, "sites": [["Tl", "1a", 0, 0, 0], ["Tl", "2d", "1/3", "2/3", 0.3334], ["Cd", "2d", "1/3", "2/3", 0.8245], ["V", "1b", 0, 0, 0.5], ["F", "3e", 0.5, 0, 0], ["F", "6i", 0.1611, 0.8389, 0.6584]], "relaxed_in": "r²SCAN+U (U = 1 eV on V)", "starting_structure": "a calculated one from the Alexandria database"}, "ground_state": {"method": "r²SCAN+U", "program": "dft", "energy_above_hull_meV_per_atom": 23, "magnetic_order": "ferromagnetic", "kind_of_order_is_decided_in_this_method": false}, "notes_on_the_results": {"notes": ["By Löwdin's projections, V's d orbitals hold 3.48 electrons, and dxy + dx²−y² − (dxz + dyz)/2 − dz² is −0.01, with z along the axis of Vzz. These counts move charge from anions to cations, so they compare only between sites with like neighbours, and to about 0.03 electron. A positive imbalance makes Vzz more positive, but uneven p orbitals, which aren't counted, often outweigh it.", "The remaining notes are on the crystal's structure and ground state.", "The magnetic order is undecided, since the lowest states are too close to rank with confidence."]}, "run_times": {"this_property": ["r²SCAN+U single point with electric field gradients (15 atoms, 144 k-points, spin-polarised): 63 s on 4 vCPUs (Intel Xeon).", "r²SCAN+U single point (15 atoms, 144 k-points, spin-polarised): 85 s on 4 vCPUs (Intel Xeon).", "Together these used 9.9 vCPU-minutes."]}}